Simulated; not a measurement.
{"material": "amorphous Zr₉₁Ta₉ oxide", "family": "optical oxide films and glasses", "design": {"base": "Zr", "second": "Ta", "second_percent": 9, "third": null, "third_percent": 0, "fourth": null, "fourth_percent": 0}, "nominal_atomic_percent": {"O": 67.16, "Ta": 2.96, "Zr": 29.89}, "method": "One cell of this glass, which learned potentials quenched from the melt and DFT then relaxed. One cell's values scatter about the glass's. Springs kept the hot anions from pairing. So fast a quench leaves more disorder than a real glass has, and the composition may really crystallise or unmix. VASP then calculated the cells in r²SCAN+rVV10 at one k-point, without spin. A cell counts as relaxed if no force is over 0.15 eV/Å. A learned potential proposes how the ions follow a strain or a field, and directions in which it slides are pinned. That can leave one cell's modulus a fifth too high. The moduli are Voigt's averages, an upper bound. Neighbours are counted within 1.32 times the cation's usual distance to its three nearest anions, and their means are over the cations. The mean bond length averages each kind of bond's median. The formation energy is from the elements' crystals and molecules, whose runs had their own cutoff and k-meshes, with no correction. The electrons' responses are plain r²SCAN's. The spectrum is of independent electrons on a finer mesh, with the empty bands raised by HSE06's shift. Tauc's line is fitted where α is 30,000 to 200,000 per cm, and no gap is given where it ends well below the cells' lowest transitions. The index is at 633 nm, from ε∞ in a finite field, with that spectrum's dispersion.", "check_against_measurements": {"summary": "Against measurements on dense films and bulk glasses of oxides and oxynitrides, this method's mean error, and its root-mean-square error in a change, were: density 1% low and 5% (45 cases); Young's modulus 18% low and 21% (29 cases); index 1% high and 3% (34 cases); dielectric constant κ 3% low and 37% (76 cases); Tauc gap 13% low and 23% (31 cases, and 1 with no value). Over amorphous materials of all sorts, they were 1% high and 2% for 50 bond lengths, and 1% high and 13% for 53 coordination numbers. No formation energy or thermal conductivity was compared.", "properties": {"density": {"bar": "met", "least_change_taken_as_resolved": "12%"}, "Young's modulus": {"bar": "missed, with an error in a change of 21% (23% among films), against a bar of 11% and 64% for predicting no change", "least_change_taken_as_resolved": "26%"}, "refractive index": {"bar": "missed, with an error in a change of 4.1% among films, against a bar of 3.5% and 19% for predicting no change", "least_change_taken_as_resolved": "7%"}, "dielectric constant κ": {"bar": "missed, with an error in a change of 37% (45% among films), against a bar of 15% and 90% for predicting no change", "least_change_taken_as_resolved": "57%"}, "Tauc gap": {"bar": "missed, with an error in a change of 23%, against a bar of 9% and 39% for predicting no change", "least_change_taken_as_resolved": "26%"}, "mean bond length": {"bar": "missed, with an error in a change of 2.7% among films, against a bar of 2% and 22% for predicting no change", "least_change_taken_as_resolved": "4%"}, "mean coordination number": {"bar": "missed, with an error in a change of 13% (15% among films), against a bar of 10% and 69% for predicting no change", "least_change_taken_as_resolved": "17%"}}}, "known_limit": "In the comparison with measurements, five of nine films with much La or Zr had a calculated κ of 1.6 to 1.8 times the measured one, though two of LaLuO₃ had a third too little. So a rise in κ that comes from adding either may not be real.", "atoms_in_the_cell": {"O": 68, "Ta": 4, "Zr": 29}, "density_g_per_cm3": 5.743, "youngs_modulus_gpa": 139.722, "mean_coordination": 6.455, "mean_bond_length_angstrom": 2.127, "formation_energy_ev_per_atom": -3.557, "bulk_modulus_gpa": 119.855, "shear_modulus_gpa": 53.504, "failures": [], "structure_from_the_learned_potential": {"cubic_cell_side_angstrom": 10.895, "positions_angstrom": {"O": [[7.763, 3.787, 6.706], [0.789, 8.05, 3.045], [7.938, 5.17, 0.341], [1.164, 2.99, 2.917], [6.642, 10.139, 8.829], [0.959, 5.202, 4.864], [8.951, 10.103, 2.802], [9.328, 3.545, 1.887], [0.194, 10.176, 4.086], [8.479, 4.063, 4.241], [7.229, 1.632, 3.177], [8.096, 1.406, 5.736], [9.974, 1.599, 3.757], [7.479, 8.327, 10.481], [2.849, 2.992, 4.923], [10.794, 5.763, 0.035], [5.046, 1.947, 4.164], [10.206, 6.441, 6.659], [10.694, 1.759, 8.446], [5.645, 2.108, 6.645], [5.959, 8.228, 6.849], [3.98, 9.64, 9.956], [4.152, 10.461, 4.399], [4.902, 7.142, 9.308], [2.682, 4.268, 10.324], [7.616, 1.667, 8.292], [2.064, 7.209, 9.5], [7.521, 6.373, 5.911], [4.26, 4.465, 7.575], [6.241, 4.279, 2.963], [1.282, 9.133, 0.701], [5.564, 2.111, 9.837], [10.575, 0.438, 1.234], [6.143, 9.035, 2.925], [6.616, 5.404, 8.106], [9.972, 5.805, 3.129], [5.245, 7.131, 4.61], [6.98, 10.241, 4.982], [1.169, 0.013, 9.663], [2.405, 2.018, 7.282], [1.686, 5.379, 7.715], [9.135, 10.62, 9.801], [10.489, 0.471, 6.394], [5.338, 4.488, 5.262], [10.789, 3.146, 5.867], [4.653, 10.697, 7.071], [2.051, 0.286, 5.433], [9.749, 8.378, 1.066], [3.529, 7.101, 7.19], [10.635, 8.294, 8.765], [1.45, 8.001, 5.507], [7.238, 10.837, 1.128], [2.244, 9.399, 7.64], [1.88, 10.79, 2.545], [8.379, 6.865, 8.745], [8.629, 1.993, 10.841], [6.003, 6.939, 1.108], [5.207, 4.573, 10.027], [3.569, 5.671, 2.87], [0.25, 2.746, 10.815], [8.464, 9.853, 6.998], [9.185, 8.42, 4.909], [9.361, 4.198, 8.562], [4.533, 0.199, 1.505], [3.364, 8.594, 2.576], [2.99, 1.502, 10.6], [4.163, 3.068, 1.729], [7.728, 7.148, 3.037]], "Ta": [[10.614, 1.052, 10.244], [10.865, 9.563, 2.162], [8.597, 5.617, 7.325], [3.991, 3.037, 10.824]], "Zr": [[4.748, 7.243, 2.65], [7.053, 8.178, 4.858], [9.22, 10.546, 5.006], [5.662, 0.175, 3.055], [10.725, 7.023, 4.557], [4.17, 3.966, 3.528], [6.848, 3.058, 4.812], [2.953, 10.516, 0.426], [10.514, 3.942, 3.753], [9.726, 4.153, 10.693], [8.79, 1.422, 2.012], [1.089, 1.269, 3.825], [7.668, 8.691, 1.555], [6.703, 0.155, 6.96], [1.273, 0.378, 7.538], [7.93, 5.184, 2.466], [5.311, 6.18, 6.481], [1.696, 3.911, 6.375], [3.438, 5.651, 9.078], [6.619, 6.406, 10.112], [4.308, 8.907, 8.124], [3.895, 1.247, 5.735], [1.322, 7.468, 7.486], [0.399, 7.615, 10.567], [6.024, 3.426, 8.195], [2.377, 9.359, 4.134], [7.096, 0.728, 10.144], [8.578, 8.978, 8.771], [9.303, 2.336, 7.115]]}}, "structure_relaxed_by_dft": {"cubic_cell_side_angstrom": 10.883, "positions_angstrom": {"O": [[7.759, 3.778, 6.677], [0.783, 8.052, 3.051], [7.917, 5.158, 0.346], [1.158, 2.988, 2.885], [6.639, 10.12, 8.819], [0.99, 5.195, 4.866], [8.952, 10.106, 2.806], [9.326, 3.541, 1.887], [0.2, 10.189, 4.093], [8.474, 4.067, 4.238], [7.238, 1.628, 3.187], [8.088, 1.407, 5.727], [9.971, 1.615, 3.766], [7.481, 8.314, 10.473], [2.801, 2.917, 4.876], [10.754, 5.776, 0.033], [5.042, 1.948, 4.156], [10.189, 6.434, 6.64], [10.688, 1.745, 8.433], [5.647, 2.101, 6.625], [5.957, 8.238, 6.815], [3.971, 9.609, 9.963], [4.163, 10.454, 4.402], [4.918, 7.111, 9.217], [2.68, 4.295, 10.36], [7.613, 1.672, 8.286], [2.075, 7.206, 9.503], [7.495, 6.36, 5.895], [4.227, 4.448, 7.559], [6.226, 4.254, 2.965], [1.291, 9.143, 0.722], [5.559, 2.099, 9.821], [10.567, 0.454, 1.238], [6.144, 9.024, 2.929], [6.615, 5.367, 8.086], [9.958, 5.806, 3.132], [5.227, 7.113, 4.61], [6.955, 10.242, 4.98], [1.162, 10.878, 9.667], [2.41, 2.019, 7.272], [1.672, 5.374, 7.728], [9.12, 10.614, 9.787], [10.486, 0.483, 6.373], [5.298, 4.485, 5.252], [10.8, 3.146, 5.864], [4.656, 10.691, 7.081], [2.065, 0.244, 5.461], [9.75, 8.392, 1.073], [3.503, 7.1, 7.163], [10.621, 8.282, 8.77], [1.425, 8.012, 5.512], [7.247, 10.828, 1.129], [2.243, 9.38, 7.652], [1.88, 10.793, 2.57], [8.35, 6.86, 8.708], [8.631, 2.0, 10.831], [5.923, 6.945, 1.047], [5.203, 4.554, 10.001], [3.557, 5.651, 2.854], [0.255, 2.754, 10.788], [8.466, 9.838, 6.981], [9.157, 8.407, 4.87], [9.341, 4.182, 8.545], [4.531, 0.213, 1.507], [3.364, 8.583, 2.59], [2.991, 1.501, 10.549], [4.186, 3.03, 1.727], [7.667, 7.119, 2.999]], "Ta": [[10.594, 1.051, 10.232], [10.866, 9.58, 2.182], [8.576, 5.6, 7.298], [3.99, 3.034, 10.81]], "Zr": [[4.743, 7.227, 2.644], [7.025, 8.174, 4.861], [9.206, 10.549, 4.998], [5.67, 0.179, 3.056], [10.704, 7.019, 4.556], [4.15, 3.941, 3.517], [6.833, 3.053, 4.806], [2.946, 10.517, 0.439], [10.515, 3.937, 3.75], [9.717, 4.151, 10.672], [8.794, 1.436, 2.015], [1.109, 1.297, 3.871], [7.682, 8.697, 1.553], [6.705, 0.146, 6.948], [1.284, 0.376, 7.537], [7.922, 5.161, 2.473], [5.291, 6.177, 6.484], [1.73, 3.918, 6.372], [3.423, 5.643, 9.072], [6.613, 6.39, 10.104], [4.292, 8.904, 8.126], [3.906, 1.229, 5.732], [1.317, 7.456, 7.481], [0.419, 7.621, 10.573], [6.022, 3.4, 8.181], [2.374, 9.347, 4.155], [7.096, 0.729, 10.132], [8.568, 8.956, 8.758], [9.306, 2.339, 7.098]]}}, "run_times": ["melt and quench on the learned potential PET-MAD-S 1.6 (with VASP's single points, to correct its pressure), 6 runs (97 to 101 atoms): 7,078 to 13,055 s each on 4 vCPUs (AMD EPYC).", "r²SCAN+rVV10 relaxation in VASP, 6 runs (97 to 101 atoms): 347 to 801 s each on 16 vCPUs (AMD EPYC).", "r²SCAN response to a field in VASP, 4 runs (97 to 101 atoms): 1,523 to 2,778 s each on 16 vCPUs (AMD EPYC, Intel Xeon).", "r²SCAN+rVV10 force constants in VASP, 4 runs (97 to 101 atoms): 489 to 729 s each on 16 vCPUs (AMD EPYC, Intel Xeon).", "r²SCAN+rVV10 elastic constants in VASP, 6 runs (97 to 101 atoms): 647 to 1,115 s each on 16 vCPUs (AMD EPYC, Intel Xeon).", "HSE06 levels in VASP, 4 runs (97 to 101 atoms): 182 to 257 s each on 16 vCPUs (AMD EPYC, Intel Xeon).", "r²SCAN optical spectrum in VASP, 4 runs (97 to 101 atoms): 558 to 719 s each on 16 vCPUs (AMD EPYC, Intel Xeon)."]}